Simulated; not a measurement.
{"formula": "RbScO2", "space_group": "R-3m", "property": "Seebeck coefficient against doping and temperature", "of": {"carriers": "electrons"}, "method": {"name": "Boltzmann equation at a constant relaxation time, on r²SCAN's bands with spin–orbit coupling", "program": "The DFT code and BoltzTraP2 26.3.1", "known_error": "In our only tests with gaps over 1 eV in r²SCAN, on three oxides and TiCoSb, whose gaps reach 2.2 eV, it fell short of all 14 measured coefficients, typically by a third."}, "notes": ["BoltzTraP2 interpolated the bands from 347 k-points that symmetry leaves distinct, and misses further points near the edges by about 1 meV.", "Each mass is that of one parabolic band with as many electrons and the same conductivity or Seebeck coefficient.", "The values without an axis are for grains of all orientations side by side.", "While one sign of carrier conducts, the coefficient depends on how the relaxation time changes with energy, and not on its length. The second set of values has scattering in proportion to the density of states, which in doped crystals missed measurements by more, nearly always falling short, and sometimes had the wrong sign.", "The highest power factor is sought among the dopings of 10¹⁷ to 10²¹ per cm³ that give the coefficient the carriers' own sign, and leave the Fermi level within 0.5 eV of the gap.", "Doping only moves the Fermi level in the static crystal's bands, which is crude at 10²¹ per cm³. Phonon drag and polarons are left out, and whether the crystal can be so doped or so heated isn't calculated.", "The remaining notes are on the crystal's structure and ground state.", "The gap in r²SCAN is typically 20 to 30% too narrow, by our tests."], "values": {"net_doping_per_cm3": [1e+18, 1e+19, 1e+20, 1e+21], "seebeck_coefficient_microvolt_per_K": {"300 K": [-542, -346, -162, -44], "600 K": [-633, -435, -242, -85], "900 K": [-686, -488, -292, -120]}, "seebeck_coefficient_with_scattering_by_density_of_states_microvolt_per_K": {"300 K": [-493, -298, -123, -26], "600 K": [-584, -387, -197, -55], "900 K": [-636, -438, -245, -81]}, "seebeck_coefficient_by_axis_microvolt_per_K": {"a": {"300 K": [-542, -345, -161, -44], "600 K": [-632, -434, -241, -84], "900 K": [-685, -487, -291, -118]}, "c": {"300 K": [-543, -346, -162, -45], "600 K": [-634, -436, -243, -87], "900 K": [-688, -490, -294, -123]}}, "conductivity_over_relaxation_time_1e18_per_ohm_m_s": {"300 K": [0.044, 0.44, 4.4, 41], "600 K": [0.043, 0.43, 4.3, 40], "900 K": [0.042, 0.42, 4.1, 39]}, "conductivity_over_relaxation_time_by_axis_1e18_per_ohm_m_s": {"a": {"300 K": [0.048, 0.48, 4.7, 44], "600 K": [0.046, 0.46, 4.6, 43], "900 K": [0.045, 0.45, 4.5, 42]}, "c": {"300 K": [0.037, 0.37, 3.6, 35], "600 K": [0.036, 0.36, 3.6, 34], "900 K": [0.035, 0.35, 3.5, 34]}}, "fermi_level_above_the_conduction_band_bottom_eV": {"300 K": [-0.1, -0.04, 0.04, 0.24], "600 K": [-0.25, -0.13, 0.0, 0.23], "900 K": [-0.42, -0.25, -0.06, 0.21]}, "conductivity_mass_in_electron_masses": {"300 K": [0.64, 0.64, 0.65, 0.69], "600 K": [0.66, 0.66, 0.66, 0.7], "900 K": [0.68, 0.68, 0.68, 0.71]}, "seebeck_mass_in_electron_masses": {"300 K": [1.5, 1.5, 1.5, 1.5], "600 K": [1.5, 1.5, 1.5, 1.5], "900 K": [1.5, 1.5, 1.5, 1.5]}, "highest_power_factor_over_relaxation_time_1e10_W_per_m_K2_s": {"300 K": 12, "600 K": 32, "900 K": 57}, "doping_at_that_power_factor_per_cm3": {"300 K": 2e+20, "600 K": 4e+20, "900 K": 8e+20}, "seebeck_coefficient_at_that_power_factor_microvolt_per_K": {"300 K": -130, "600 K": -134, "900 K": -137}, "gap_of_these_bands_eV": 3.83}, "structure": {"cell": {"a": 3.25, "c": 19.21}, "sites": [["Rb", "3a", 0, 0, 0], ["Sc", "3b", 0, 0, 0.5], ["O", "6c", 0, 0, 0.2226]], "relaxed_in": "r²SCAN", "starting_structure": "a calculated one from the Materials Project"}, "ground_state": {"method": "r²SCAN", "program": "dft", "energy_above_hull_meV_per_atom": 0, "magnetic_order": "none"}, "notes_on_the_results": {"notes": ["The bands have a gap of 3.83 eV, against a gap of 3.84 eV without spin–orbit coupling.", "Within 0.3 eV of their bottom, the conduction bands have minima at the zone-boundary point k = (0, 0.5, 1) (3 valleys). Here k is in the reciprocal axes of the conventional cell. Valleys with a barrier of under 15 meV between them count as one."]}, "run_times": {"this_property": ["r²SCAN+SOC single point with band energies, 2 runs (4 atoms, 196 k-points): 13 s (bands at 80 k-points) and 13 s (bands at 74 k-points) on 4 vCPUs (AMD EPYC).", "r²SCAN+SOC single point with band energies (4 atoms, 196 k-points, bands at 233 k-points): 9 s on 16 vCPUs (AMD EPYC).", "BoltzTraP2, band interpolation and Boltzmann transport (4 atoms, 4 bands, 347 irreducible k-points): 7 s on 4 vCPUs (AMD EPYC).", "BoltzTraP2, band interpolation and search for valleys (4 atoms, 4 bands, 347 irreducible k-points): 6 s on 4 vCPUs (AMD EPYC).", "Together these used 5.0 vCPU-minutes."]}}